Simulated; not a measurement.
{"formula": "Cu2ZnGeSe4", "space_group": "I-42m", "property": "point defect", "of": {"defect": "interstitial H"}, "method": {"name": "HSE06 supercell at one k-point, with the atoms relaxed from where r²SCAN left them after a search in PBEsol, and corrected for its size, with r²SCAN's changes of energy in a larger supercell of 128 atoms", "program": "VASP 6.6.1, with our DFT code for the band gap and the permittivities, our DFT code for the step to the valence-band top and the gap's change on relaxing, and pydefect 0.10.1 for the correction", "known_error": "Hydrogen's levels were 0.09 eV from measured ones on average in eight semiconductors; those tests had no larger supercell, no relaxation in the hybrid and no host whose gap r²SCAN closes. Any check of this hybrid's levels against measurement, here or in the notes, used r²SCAN's step from the supercell's highest filled level to the valence-band top. None was repeated with the hybrid's own step, which is used here. That step is calculated in our DFT code, and is taken to be the same in VASP."}, "notes": ["Charges from +1 to −1 were calculated, in a supercell of 48 atoms whose images lie 10.4 Å apart. There, at one mean-value k-point, away from Γ, VASP relaxed 17 defect structures with PBEsol, and then, with r²SCAN, the best at each charge that the defect held. A relaxation stops, often at its first step in the second functional, once it is predicted to gain under 4 meV more in the first or 8 meV in the second, and that gain is counted. One that runs out of steps may have up to 50 meV left. The size correction (after Kumagai and Oba) uses a static permittivity of 12.8 to 13.3 by axis, from our DFT code's perturbation theory with r²SCAN. That functional gives this crystal a direct gap of only 0.09 eV, so the permittivity is a rough one, from a coarse k-mesh that avoids the points of high symmetry.", "Only its likeliest places were calculated, so a lower one may have been missed. Only the nearest neighbours are listed, so longer bonds may be left out.", "The remaining notes are on the crystal's structure and ground state.", "Another structure of this formula, one from our own calculations in space group I-4, lies 5 meV per atom below the crystal.", "r²SCAN puts Cu's and Ag's filled d levels too high, so such a compound's gap is typically 0.6 to 1.1 eV too narrow, and can close."], "caution": "Some of these results are doubtful; see the notes after them.", "structure": {"cell": {"a": 5.58, "c": 11.187}, "sites": [["Cu", "4d", 0, 0.5, 0.25], ["Zn", "2a", 0, 0, 0], ["Ge", "2b", 0, 0, 0.5], ["Se", "8i", 0.2451, 0.2451, 0.3709]], "relaxed_in": "r²SCAN", "starting_structure": "a calculated one from the Materials Project"}, "values": {"host_band_gap_eV": 0.92, "stable_charges": [1, -1], "further_charges_may_be_stable": true, "transition_levels": [{"charges": "+1/-1", "above_valence_band_eV": 0.81, "below_conduction_band_eV": 0.11}]}, "ground_state": {"method": "r²SCAN", "program": "our DFT code", "energy_above_hull_meV_per_atom": 8, "magnetic_order": "none"}, "notes_on_the_results": {"notes": ["VASP then relaxed the perfect cell and four of the defect's structures in HSE06, on the same lattice. The perfect cell's atoms moved by up to 0.04 Å, which gained 0.13 eV, and the defect's structures were given the same moves beforehand. The valence-band top is the perfect cell's highest level, moved by HSE06's own step from its k-point to the true top. The gap of 0.92 eV is HSE06's by our DFT code on r²SCAN's structure, plus the 0.12 eV by which relaxing widened it in the crystal's own cell. The step from the perfect cell's highest filled level to the valence-band top is 0.37 eV, by two HSE06 runs in our DFT code: the relaxed perfect supercell at its one k-point, and the crystal's own cell on a k-mesh, with its atoms given that part of the supercell's moves which keeps the crystal's symmetry. Having only one k-point shifts that level, usually downwards through the exact exchange, and counting the step from it cancels that error.", "With r²SCAN, VASP also relaxed the states that are stable or nearly so in a larger supercell, of 128 atoms whose images lie 15.8 Å apart, and corrected them likewise. That changed their energies by +0.03 eV at +1, −0.03 eV at 0 and +0.09 eV at −1. HSE06 wasn't run in that cell, and its energies at those charges are given the same changes.", "As the Fermi level rises through the gap, the defect's charge goes from +1 to −1. (+1/−1) lies 0.81 eV above the valence-band top and 0.11 eV below the conduction-band bottom. It takes more than one electron at once (negative U), and there the charge 0 lies 0.10 eV higher by a hydrogen-like estimate.", "Counting from the valence-band top, the study from r²SCAN's energies, in HSE06's gap of 0.80 eV on r²SCAN's structure, has (+1/0) shallow, under 0.01 eV from the conduction-band bottom by a hydrogen-like model.", "At a charge of +1, it has 1 Se at 1.49 Å. At a charge of −1, it has 1 Se at 1.49 Å, and one Se atom has moved 0.7 Å towards it.", "The defect's own relaxation in HSE06 gained 0.03 eV at +1, 0.02 eV at 0 and 0.04 eV at −1.", "From H₂ gas at 1000 K and 1 bar, whatever else that would form, H⁺ costs 1.35 eV with the Fermi level at the valence-band top.", "A charge of 0 came out stable in r²SCAN, and here its energy is only an estimate, so the level that skips it may be false.", "The level (+1/−1) lies so near the conduction-band bottom that the charge −1 may not be stable."]}, "run_times": {"this_property": ["Our DFT code, r²SCAN single point (8 atoms, 75 k-points): 7 s on 4 vCPUs (AMD EPYC).", "Our DFT code, HSE06 single point with band energies, 2 runs (8 atoms, 5×5×5 k-mesh): 74 s (bands at 2 k-points) and 80 s (bands at 3 k-points) on 16 vCPUs (AMD EPYC).", "Our DFT code, HSE06 single point (8 atoms, 5×5×5 k-mesh): 39 s on 16 vCPUs (AMD EPYC).", "Our DFT code, r²SCAN single point with band energies (8 atoms, 147 k-points, bands at 4 k-points): 9 s on 4 vCPUs (AMD EPYC).", "Our DFT code, r²SCAN DFPT permittivity and Born charges with their ground state (8 atoms, 75 k-points): 11 min on 4 vCPUs (AMD EPYC).", "Our DFT code, r²SCAN DFPT Γ-point phonons with their ground state (8 atoms, 75 k-points): 12 min on 16 vCPUs (AMD EPYC).", "pydefect, finite-size charge corrections, 20 runs: 2 to 3 s each on 4 vCPUs (AMD EPYC), summing to 45 s.", "Our DFT code, HSE06 single point of the perfect supercell for the step to the valence-band top (48 atoms, 1 k-point): 35 s on 16 vCPUs (Intel Xeon).", "Our DFT code, HSE06 single point with band edges, on the relaxed atoms, for the step to the valence-band top (8 atoms, 125 k-points): 43 s on 16 vCPUs (Intel Xeon).", "Our DFT code, HSE06 single point with band edges for the step to the valence-band top (8 atoms, 125 k-points): 14 s on 16 vCPUs (Intel Xeon).", "Its runs, timed or not, include those on the perfect crystal, and the semilocal search for the defect's structures."]}}